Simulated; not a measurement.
{"formula": "BaCl2·H2O", "space_group": "Pnma", "property": "point defect", "of": {"defect": "interstitial O"}, "method": {"name": "r²SCAN supercell at one k-point, searched from several starting structures in PBEsol, relaxed in VASP, given its energies by single points in our DFT code, corrected for its size, and set against HSE06's band edges", "program": "VASP 6.6.1 for the supercells' structures, with our DFT code for their energies, our DFT code for the band edges and the permittivity, and pydefect 0.10.1 for the correction", "known_error": "This sort of defect wasn't checked systematically, but donors' levels deeper than 0.1 eV were 0.4 eV from measured ones on average, and anion vacancies' 0.6 eV; formation energies were 0.5 eV off for Schottky and Frenkel pairs, nearly all in halides, and a like calculation of neutral oxygen vacancies was 0.8 eV off. All those tests but the oxygen vacancies' had VASP's energies for the supercells, and not our DFT code's. The cells weren't relaxed again in our DFT code, which would usually change the energies only slightly. A capture's relaxation and emission peak are more sensitive to that."}, "notes": ["Charges from +4 to −2 were calculated, in a supercell of 72 atoms whose images lie 10.2 Å apart. There, at one mean-value k-point, away from Γ, VASP relaxed 23 defect structures with PBEsol, and then, with r²SCAN, the best at each charge that the defect held. A relaxation stops, often at its first step in the second functional, once it is predicted to gain under 4 meV more in the first or 8 meV in the second, and that gain is counted. One that runs out of steps may have up to 50 meV left. The size correction (after Kumagai and Oba) uses a static permittivity of 7.0 to 11.5 by axis.", "The remaining notes are on the crystal's structure and ground state.", "The gap in r²SCAN is typically 20 to 30% too narrow, by our tests."], "caution": "Some of these results are doubtful; see the notes after them.", "values": {"host_band_gap_eV": 6.62, "stable_charges": [2, 1, 0, -2], "transition_levels": [{"charges": "+2/+1", "above_valence_band_eV": 0.11, "below_conduction_band_eV": 6.51}, {"charges": "+1/0", "above_valence_band_eV": 0.95, "below_conduction_band_eV": 5.66}, {"charges": "0/-2", "above_valence_band_eV": 2.69, "below_conduction_band_eV": 3.93}], "formation_energy_with_fermi_level_at_valence_band_top_eV": {"+3": 1.92, "+2": 1.27, "+1": 1.38, "0": 2.33, "-1": 5.71, "-2": 7.71}, "formation_energy_with_fermi_level_in_mid_gap_eV": 1.09, "growth_for_these_energies": {"favours_the_defect": "most", "chemical_potentials_from_elements_at_0_K_eV": {"O": -1.1}, "in_equilibrium_with": ["O₂ gas at 1000 K and 1 bar"]}, "opposite_growth": {"chemical_potentials_from_elements_at_0_K_eV": {"O": -1.76}, "in_equilibrium_with": ["H₂ gas at 1000 K and 1 bar", "solid BaCl₂ from the Materials Project", "solid BaCl₂·2H₂O from the Materials Project"], "adds_to_formation_energy_eV": 0.66}, "unpaired_electrons": {"+2": 0, "+1": 1, "0": 0, "-2": 0}, "capture_of_a_carrier": {"charge_before": 1, "captures": "electron", "zero_phonon_line_eV": 5.66, "relaxation_energy_eV": 1.24, "mean_phonon_energy_meV": 52, "huang_rhys_factor": 23.7, "classical_barrier_to_nonradiative_capture_eV": 3.93, "emission_peak_if_radiative_eV": 4.42, "emission_width_at_300_K_eV": 0.69}}, "structure": {"cell": {"a": 11, "b": 4.515, "c": 9.124}, "sites": [["Ba", "4c", 0.1916, 0.25, 0.1013], ["O", "4c", 0.1535, 0.25, 0.5912], ["H", "4c", 0.0824, 0.25, 0.6551], ["H", "4c", 0.1185, 0.25, 0.494], ["Cl", "4c", 0.3783, 0.25, 0.8297], ["Cl", "4c", 0.3967, 0.25, 0.377]], "relaxed_in": "r²SCAN", "starting_structure": "a calculated one from the Materials Project"}, "ground_state": {"method": "r²SCAN", "program": "our DFT code", "energy_above_hull_meV_per_atom": 1, "magnetic_order": "none"}, "notes_on_the_results": {"notes": ["Aligned by the mean electrostatic potential, HSE06's valence-band top lies 0.56 eV below r²SCAN's, and its conduction-band bottom 0.16 eV above r²SCAN's, whose gap is 5.89 eV with the supercell's settings. Unless it is said below, a deep level stays put while those edges move, so its depth changes by that edge's shift.", "The formation energies and levels are from single points in our DFT code with r²SCAN, at the same k-point, on the structures that VASP relaxed: the perfect cell's and the defect's at charges of +3, +2, +1, 0, −1 and −2. The elements' energies are our DFT code's too, as the chemical potentials are. The structures, the spins, the orbitals that decide which states count and the relaxation that follows a capture are VASP's. So are r²SCAN's own gap and band edges above, and the energy by which the perfect crystal traps a carrier, which therefore compares only roughly with the energies here. Any other structure's energy is VASP's, plus the two codes' difference at the nearest of those charges.", "The level (0/−2) takes more than one electron at once (negative U), and there the charge −1 lies 0.70 eV higher.", "At a charge of −2, it has 2 H at 1.00 Å, and one H atom has moved 1.4 Å towards it. At a charge of 0, it has 1 Cl at 1.67 Å. At a charge of +1, with one unpaired electron and 78% of the atoms' spin on one O and one Cl, it has 1 Cl at 1.58 Å, and one Cl atom has moved 0.9 Å away from it. At a charge of +2, it has 2 Cl at 1.68 to 1.87 Å, and 2 Cl atoms have moved 1.1 to 1.2 Å off their sites.", "These energies put the crystal 1 meV per atom above its competing phases of other formulas, which is within the functional's error, so it is taken as level with them, which narrows the chemical potentials' range or fixes them. From its element at 0 K, whatever else that would form, it costs 1.10 eV less.", "At a charge of +1 the defect can capture an electron from the conduction-band bottom, which frees 5.66 eV. The atoms then move, by 5.2 amu^½ Å in mass-weighted distance, and give 1.24 eV to phonons, so the emission peaks at 4.42 eV. Of that relaxation, 0.42 eV is the correction for the cell's size, mostly for the ions' polarisation beyond it. The motion and its forces are only those within the cell. By the forces that set off that motion, the phonons' mean energy is 52 meV, and so the Huang–Rhys factor is 24. That makes the band 0.60 eV wide at half its height in the cold, and 0.69 eV at 300 K. The two states' parabolas cross 3.9 eV up, which is the classical barrier to capture without light. Any error in HSE06's gap passes into these energies. Stiff modes rule the phonons' mean energy, so the Huang–Rhys factor is a lower bound. The electron is taken from its band's edge, though by this method it first traps itself in this crystal, by 0.91 eV, which would lower the zero-phonon line by as much. In our tests in GaN, this method's emission peaks were 0.15 to 0.9 eV too low.", "At a charge of +3 and +2 at least one starting structure didn't settle, or rearranged the whole cell, and is left out. That near the valence-band top, and at so high a charge, (+2/+1) may not lie in the gap at all, given the error of the correction for the cell's size.", "Cl₂, H₂ and O₂ are taken as no richer than at 1000 K and 1 bar, and all else is at 0 K. With the Fermi level less than 2.76 eV below the conduction-band bottom its energy is below zero, so it would form until it had pushed the Fermi level back.", "At a charge of +3, where it isn't stable, the last carriers may be the band's own, which only so small a cell holds near the defect. The size correction reaches 2.1 eV, so the energy at a charge of +3 is less sure. The level (+2/+1) lies inside r²SCAN's own valence band, and would leave the gap if it moved with that edge to HSE06's. By this method, the last hole at a charge of +2 and +1 is bound hardly more deeply, if at all, than one that traps itself in the perfect crystal, which gains 1.04 eV with its self-interaction avoided. So it may belong or pass to the host, and those charges may not be stable. Each charge's spin was chosen at a k-point that splits degenerate levels, and in PBEsol unless another came close there, so a higher one may be the true one. Only its likeliest places were calculated, so a lower one may have been missed. Only the nearest neighbours are listed, so longer bonds may be left out. HSE06 often makes so wide a gap too narrow, by a few tenths of an eV or, in the widest, by over 2 eV, so levels may lie further from one edge or both than is given, and one just inside the true gap may be missed. The edges' error also passes into the formation energies of charged states, and of those with a shallow or localised carrier."]}, "run_times": {"this_property": ["Our DFT code, r²SCAN single point (24 atoms, 24 k-points): 13 s on 4 vCPUs (AMD EPYC).", "Our DFT code, HSE06 single point with band energies (24 atoms, 12 k-points, bands at 2 k-points): 88 s on 16 vCPUs (AMD EPYC).", "Our DFT code, r²SCAN single point with band energies (24 atoms, 48 k-points, bands at 4 k-points): 22 s on 4 vCPUs (AMD EPYC).", "Our DFT code, r²SCAN DFPT Γ-point phonons, permittivity and Born charges with their ground state (24 atoms, 24 k-points, further k-points of its own for the field's response): 49 s on 16 vCPUs (AMD EPYC).", "pydefect, finite-size charge corrections, 27 runs: 2 to 3 s each on 4 vCPUs (AMD EPYC), summing to 62 s.", "Our DFT code, r²SCAN single point, 7 runs (1 k-point): from 32 s (72 atoms) to 1.9 min (73 atoms, spin-polarised, charged cell) on 4 vCPUs (Intel Xeon), summing to 7.0 min.", "Its runs, timed or not, include those on the perfect crystal, and any on an element, but not those behind its hull of competing phases."]}}